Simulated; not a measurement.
{"formula": "RbTlF4", "space_group": "Pbcm", "property": "electric field gradients and quadrupole couplings", "method": {"name": "r²SCAN", "program": "dft", "known_error": "In our tests on 74 crystals, 83 quadrupole couplings of various elements lay typically 10% from the measured ones, and within 25% four times in five, though small ones can be far off."}, "notes": ["The gradients are for atoms at rest. Vzz is the tensor's principal value of largest size. A coupling is the size of eQVzz/h, for the isotope's tabulated quadrupole moment Q (Stone, IAEA, INDC(NDS)-0833, 2021). A site's number counts its element's sites in the structure's order.", "Spin–orbit coupling is left out, which can move the gradients at and beside Tl. In our tests it moved some heavy elements' by next to nothing, and Bi's in Bi₂Se₃ by over half.", "We haven't compared a gradient at Tl with measurement, so the known error doesn't cover it.", "The remaining notes are on the crystal's structure and ground state.", "The crystal's relaxation began in space group Pca2_1 with 24 atoms in the primitive cell, and ended within 0.03 Å of the higher symmetry of space group Pbcm.", "The gap of a halide in r²SCAN is typically 25 to 35% too narrow, by our tests."], "caution": "The crystal's structure or ground state is in some doubt; see the notes after the results.", "values": {"sites": {"Rb": {"Vzz_1e21_V_per_m2": 2.9, "asymmetry": 0.47, "Vzz_axis": "at 82° to its shortest bond (to F)", "isotope": "87Rb", "quadrupole_coupling_size_MHz": 9.36, "highest_NQR_line_MHz": 4.85}, "Tl": {"Vzz_1e21_V_per_m2": -27.5, "asymmetry": 0.14}, "F1": {"Vzz_1e21_V_per_m2": 9.48, "asymmetry": 0.37}, "F2": {"Vzz_1e21_V_per_m2": 10.7, "asymmetry": 0.25}, "F3": {"Vzz_1e21_V_per_m2": 14.9, "asymmetry": 0.04}}}, "structure": {"cell": {"a": 6.226, "b": 8.295, "c": 8.429}, "sites": [["Rb", "4d", 0.4841, 0.1892, 0.25], ["Tl", "4a", 0, 0, 0], ["F", "4c", 0.1417, 0.25, 0], ["F", "4d", 0.1132, 0.5258, 0.25], ["F", "8e", 0.3017, 0.5772, 0.5671]], "relaxed_in": "r²SCAN", "starting_structure": "a calculated one from the Materials Project"}, "ground_state": {"method": "r²SCAN", "program": "dft", "energy_above_hull_meV_per_atom": 0, "magnetic_order": "none"}, "notes_on_the_results": {"notes": ["The remaining notes are on the crystal's structure and ground state.", "Learned potentials relaxed some other structures of this formula and put them higher, and DFT didn't calculate them, so one may still be lower."]}, "run_times": {"this_property": ["r²SCAN single point with electric field gradients (24 atoms, 96 k-points): 11 s on 16 vCPUs (AMD EPYC)."]}}